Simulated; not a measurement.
{"formula": "C12H10N2S2Sn", "space_group": "P-1", "property": "refractive index and optical absorption", "method": {"name": "r²SCAN+rVV10 by independent particles, moved to HSE06's gap, without excitons, local fields, phonons or spin–orbit coupling", "program": "dft", "known_error": "In our tests on three crystals of molecules or rare-gas atoms the refractive index was 6 to 9% too high, partly because their relaxed cells are denser than the measured ones."}, "notes": ["Local fields, which are strong in a molecule or a molecular ion, would lower the index most along its bonds, and can halve the birefringence.", "The onsets rest on HSE06's gap, which is too narrow in such crystals, and leave out excitons, which lower a real edge and so take back much of that error, or reverse it. In our two tests, that gap lay 0.3 and 0.4 eV above the measured edge of absorption.", "Coordinates of k are in the reciprocal axes of the conventional cell.", "The remaining notes are on the crystal's structure and ground state.", "In a crystal of molecules, the gap in r²SCAN+rVV10 was typically 35 to 45% narrower than by G₀W₀ in our tests."], "structure": {"cell": {"a": 8.843, "b": 9.154, "c": 9.422, "alpha": 63.1, "beta": 66.73, "gamma": 70.46}, "sites": [["N", "2i", 0.147, 0.4473, 0.027], ["N", "2i", 0.3184, 0.417, 0.2151], ["H", "2i", 0.0119, 0.7893, 0.5286], ["H", "2i", 0.0529, 0.1977, 0.6954], ["H", "2i", 0.1597, 1.02, 0.3277], ["H", "2i", 0.1588, 0.9009, 0.7354], ["H", "2i", 0.2844, 0.1333, 0.05], ["H", "2i", 0.3237, 0.7198, 0.9336], ["H", "2i", 0.3796, 0.8371, 0.0965], ["H", "2i", 0.4073, 0.2473, 0.4976], ["H", "2i", 0.4468, 0.5224, 0.7037], ["H", "2i", 0.4521, 1.0036, 0.3143], ["Sn", "2i", 0.0757, 0.4513, 0.8179], ["C", "2i", 0.1276, 0.1205, 0.7809], ["C", "2i", 0.1392, 0.7805, 0.5238], ["C", "2i", 0.1633, 0.1888, 0.8673], ["C", "2i", 0.1858, 0.9525, 0.8043], ["C", "2i", 0.2173, 0.6398, 0.6318], ["C", "2i", 0.2231, 0.9111, 0.4096], ["C", "2i", 0.2556, 0.0852, 0.9797], ["C", "2i", 0.2777, 0.8505, 0.9167], ["C", "2i", 0.3112, 0.9163, 1.0058], ["C", "2i", 0.3816, 0.6303, 0.6222], ["C", "2i", 0.3864, 0.9017, 0.4018], ["C", "2i", 0.4658, 0.7606, 0.5076], ["S", "2i", 0.1434, 0.4957, 0.3321], ["S", "2i", 0.3201, 0.3933, 0.0599]], "relaxed_in": "r²SCAN+rVV10", "starting_structure": "a measured one from the Crystallography Open Database"}, "values": {"refractive_index_at_long_wavelengths": 1.97, "electronic_permittivity": 3.89, "refractive_index_at_589_nm": 2.09, "refractive_index_at_589_nm_by_polarisation": {"at 47° from a": 1.92, "at 51° from b": 2.04, "at 9° from c": 2.29}, "birefringence_at_long_wavelengths": 0.238, "birefringence_at_589_nm": 0.37, "abbe_number": 7.2, "onset_of_direct_absorption_at_1_per_μm_eV": 2.81, "onset_above_band_gap_eV": 0.07, "onset_of_direct_absorption_at_10_per_μm_eV": 2.92, "direct_absorption_at_589_nm_per_μm": 0, "efficiency_of_an_ideal_solar_cell_0.5_μm_thick_by_direct_absorption_percent": 6.5}, "ground_state": {"method": "r²SCAN+rVV10", "program": "dft", "energy_above_hull_meV_per_atom": 313, "magnetic_order": "none"}, "notes_on_the_results": {"notes": ["Every transition is moved up by 0.66 eV, which makes the least direct gap 2.81 eV, as in HSE06. The band gap in HSE06 is 2.74 eV, and without phonons nothing is absorbed between the two.", "The transition across r²SCAN+rVV10's least direct gap, at the zone-boundary point k = (0, 0, 0.5), is forbidden or nearly so: its Kane energy 2|p|²/m is under 0.01 eV. The first transition at that point whose mean Kane energy is 1 eV or more lies 0.31 eV higher.", "Some polarisation reaches 1 per μm at 2.81 eV, and at 3.59 eV all of them do, a spread of 0.78 eV. The first polarisation lies at 12° from c and the last at 58° from b, 83° apart.", "Up to 10 eV, the mean ε₂, smoothed by 0.1 eV, has peaks of 3.4 at 3.1 eV, 8.0 at 6.1 eV, 2.5 at 7.2 eV and 2.5 at 8.2 eV.", "Sunlight (AM1.5G) offers 3.6 mA/cm² above the band gap of 2.74 eV, of which a film 500 nm thick on a mirror, with no reflection at its front, absorbs 2.9 by direct transitions. With only the radiative loss of a perfect absorber with that gap, a film's efficiency would be 6.5%."]}, "run_times": {"this_property": ["HSE06 single point with band energies (54 atoms, 12 k-points, bands at 6 k-points): 25 s on 32 vCPUs (Intel Xeon).", "r²SCAN+rVV10 single point with independent-particle optics (54 atoms, 36 k-points, 235 bands, k·p interpolation between the k-points): 73 s on 16 vCPUs (Intel Xeon).", "r²SCAN+rVV10 single point with independent-particle optics (54 atoms, 36 k-points, 1 k-point for the optics, 72 empty bands): 44 s on 16 vCPUs (Intel Xeon).", "Together these used 45 vCPU-minutes."]}}